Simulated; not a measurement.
{"step": "SiH3N(CH3)2* → SiH2N(CH3)2* + H*", "covered_by": "CO*, 12 in the cell, or 9.6 a nm²", "face": "tetragonal WSi₂(112)", "about": "Part of a network of reactions for the thermal atomic layer deposition of WSi2 on itself. The slab was cut from the crystal at rev-vdW-DF2's lattice (a = 3.226, c = 7.858 Å), and is 8.4 Å thick, with its lowest 57% of atoms held and Si outermost. In rev-vdW-DF2 it had the lowest surface energy of 19 endings of 9 low-index faces that aren't polar, each in its smallest cell, at chemical potentials midway between those of the film's equilibria with its two neighbouring solids. In rev-vdW-DF2's tests of this slab with Cl, CO and an adatom, a finer k-mesh than the energies' moved an energy of adsorption by up to 0.005 eV (0.3%), a wider cell (where the site was the same) by 0.04 eV (2.4%), and more held layers by 0.09 eV (5.5%), where the percentages are of those energies' mean size. Its outer atoms shift off their symmetric places, in patterns that lie within 0.02 eV a cell of one another. The film is taken to be this form of the crystal, though it may grow in another, or be amorphous.", "method": "Plane-wave PAW DFT in our DFT code. rev-vdW-DF2 made the structures and vibrations, from starts that learned potentials proposed, and r²SCAN+rVV10, optB88-vdW and RPBE are single points on those structures. optB88-vdW is close kin to rev-vdW-DF2, so their agreement shows little. RPBE has no dispersion, so it binds large fragments too weakly, to the slab and to each other. A star marks what is adsorbed. Energies are electronic, with no zero-point energy unless they say so. PET-MAD ran with D3 dispersion. The slab is W24Si60, with its lowest 48 atoms held, in a cell of 1.24 nm² by 27.5 Å, with a dipole correction. Its k-mesh is 2×2 shifted for structures and 3×3 for energies, which are extrapolated from a Gaussian smearing of 0.2 eV. Each energy had a search for lower electronic states. rev-vdW-DF2's also tested for a magnet, and the other methods have spin only where it found one. In a bond or a structure the slab's atoms are marked (s) and the layer's (l), and z is from the slab's highest atom under the layer alone. Atoms count as bonded within 1.22 times the sum of their covalent radii plus 0.1 Å, and hollows of different stacking aren't told apart. Wavenumbers are with the slab held still, so by the reduced mass the stretch of a bond to one of its atoms is too low, by up to about half where that atom is much the lighter. The layer is held still too, so the stretch of a heavy atom's bond to one of its light atoms can be several times too low. The layer's copies are spectators, and whatever the equation names is added to them. Every structure has that same count, which stay whole on the slab but are arranged anew, and its energy is taken against the layer alone, as its own search arranged it, which needn't be the lowest way. What is added can squeeze the spectators into the rest of a small cell, which can cost more than on a wide face at this coverage. Only a metal atom that is added, bare or in a complex, may bond to spectators, and not if one of its ligands is their like. Any other bond to one counts as another species, and so as another step. Whether such a layer would form, or last at a process's temperature, isn't tested here. Each reactant and product is at its lowest found, in a cell of its own with the whole layer. But SiH3N(CH3)2* was sought by landing the free molecule, so a lower form may lie behind a barrier. A path may pass through such a form, and the values still count from the given one.", "the_layer_alone_in_rev-vdW-DF2": {"copies_by_their_bonds": {"C to 2 Si": 5, "C to 1 W": 3, "C to 1 Si and 1 W": 3, "C to 1 Si": 1}, "it_rebuilds_the_face": "It moves atoms of the slab by up to about 1.7 Å."}, "search": "The learned potential PET-MAD began 18 scans and 40 guesses with the bonds half made, tried tops in 96 further arrangements of the spectators, and refined the lowest. Another search began from a low pose of SiH3N(CH3)2* that DFT had relaxed, and DFT also tried pulling that apart. DFT tried only the lowest few paths, and a lower one may exist. Moves between sites, of the spectators too, are taken to be faster than the step.", "known_errors": ["Against 15 barriers of small molecules on Ru, Rh, Ir and NiAl, derived from measurements (three are those of functionals that match molecular beams, one of them RPBE), the mean absolute error was 0.41 eV (46% of the mean size) in rev-vdW-DF2, 0.50 (55%) in r²SCAN+rVV10, 0.35 (39%) in optB88-vdW and 0.16 (18%) in RPBE. On average rev-vdW-DF2 put the 7 from the gas 0.56 eV (77%) too low, the 5 splittings on the surface 0.29 eV (31%) too low and the 3 recombinations 0.28 eV (22%) too high. In rev-vdW-DF2, 29 differences between them of over 0.2 eV (0.87 on average) were 58% off, and 86% had the right sign. So rev-vdW-DF2 missed our pass mark (0.2 eV and 25%, with differences under 50% off and 85% right in sign). RPBE met it. Trends between faces are barely tested. No measured case had a halogen, a precursor or a large ligand, or was on Mo or a silicide.", "That check is of clean faces. Among spectators only two values were checked, water's binding among O on Ru and CO's barrier to burning among O on Rh (with 0.44 of a layer, against the measured 0.5), and the mean absolute error was 0.18 eV (20% of the mean size) in rev-vdW-DF2, 0.33 (37%) in r²SCAN+rVV10, 0.18 (21%) in optB88-vdW and 0.27 (30%) in RPBE. These are too few for a pass.", "A lower arrangement may exist. A fragment that is no step's reactant has seldom had such a start.", "Of 161 random states and tops on covered faces, a search twice as long from another seed found one lower by over 0.1 eV for 29 (18%), by 1.12 eV at most, and only a higher one for 25. It found one for 1 of the 2 that had none.", "In 14 random cases with no spin in the narrower cells, VASP's r²SCAN+rVV10 gave the saddles' heights over their two ends within 0.008 eV of this program's on average (1.0% of their mean size), and 0.04 eV at worst."], "outcome": "The top is a saddle that was converged on DFT's forces, with a negative curvature along its mode. DFT relaxations from its two sides gave the structures before and after it. Those could stop at 0.05 eV/Å, so either may be a shelf and no true minimum.", "top_above_the_reactants_eV": {"covered": {"rev-vdW-DF2": 0.64, "r²SCAN+rVV10": 0.82, "optB88-vdW": 0.73, "RPBE": 0.84, "range": "0.20 eV, 26% of their mean size (0.18 eV without RPBE)"}, "clean": {"rev-vdW-DF2": 0.35, "r²SCAN+rVV10": 0.39, "optB88-vdW": 0.41, "RPBE": 0.39}}, "top_above_the_free_molecule_eV": {"covered": {"r²SCAN+rVV10": 0.3, "optB88-vdW": 0.08, "RPBE": 0.96, "signs": "agree"}, "clean": {"rev-vdW-DF2": -0.96, "r²SCAN+rVV10": -1.04, "optB88-vdW": -0.92, "RPBE": 0.15}}, "rise_of_the_top_from_the_clean_face_eV": {"r²SCAN+rVV10": 1.34, "optB88-vdW": 1.0, "RPBE": 0.82, "signs": "agree"}, "rates": {"about": "By transition-state theory, at kT/h over the highest in free energy of the top and the two sides, with no tunnelling, diffusion or count of equivalent paths. Where two fragments meet, a constant is per site, and is to be multiplied by both coverages. The adsorbate's atoms vibrate harmonically on a rigid slab, with imaginary modes and those under 50 cm⁻¹ raised to that, which understates the entropy of what is loosely bound. They leave out the layer's own vibrations and the entropy of its arrangements. The products apart have no energy here, so no rise to them is counted.", "°C": [200, 300, 400], "forward": {"rev-vdW-DF2_zero_point_change_to_the_top_eV": -0.03, "rev-vdW-DF2_prefactor_over_the_top_at_300_°C_per_s": "2.9e+12", "log10_rate_constant_per_s": {"rev-vdW-DF2": [5.9, 7.1, 7.9], "r²SCAN+rVV10": [4.0, 5.5, 6.6], "optB88-vdW": [5.0, 6.3, 7.3], "RPBE": [3.8, 5.3, 6.4], "range": [2.1, 1.8, 1.5], "range_without_RPBE": [1.9, 1.6, 1.3]}}, "from_the_gas": {"about": "Of an ideal gas that is trapped at every collision, and then either leaves or takes this step, on 15 sites a nm². It assumes a free way to where the path begins, which may be a ready hole in the layer, so the real chance may be orders of magnitude lower.", "collisions_per_site_and_s_at_10_Pa": [9300.0, 8500.0, 7800.0], "log10_chance_per_collision_if_the_way_in_is_free": {"rev-vdW-DF2": [-6.6, -6.2, -5.9], "r²SCAN+rVV10": [-8.6, -7.8, -7.3], "optB88-vdW": [-6.3, -5.9, -5.6], "RPBE": [-15.7, -13.7, -12.2], "range": [9.4, 7.8, 6.6], "range_without_RPBE": [2.3, 1.9, 1.7]}}}, "in_rev-vdW-DF2": {"apart": {"SiH3N(CH3)2*": "H to 1 Si", "H*": "H to 1 Si"}, "along_the_path": {"before": {"eV_against_the_top_on_the_structures_mesh": -0.34, "parting_Si10–H11_Å": 1.68, "bonded": "H to 1 Si"}, "top": {"eV_against_the_top_on_the_structures_mesh": 0.0, "parting_Si10–H11_Å": 2.26, "bonded": "Si to 1 Si; H to 1 Si"}, "after": {"eV_against_the_top_on_the_structures_mesh": -0.98, "parting_Si10–H11_Å": 3.55, "bonded": "Si to 1 Si; H to 1 Si and 1 W"}}, "at_the_top": {"bonds_to_the_slab_Å": {"Si10–Si(s)": [2.65], "H11–Si(s)": [1.5]}, "own_bonds_Å": {"C1–N5": 1.46, "N5–C6": 1.46, "N5–Si10": 1.69, "Si10–H12": 1.49, "Si10–H13": 1.48}, "bader_charge_e": 0.03, "bader_charges_e": {"C1": 0.34, "N5": -1.44, "C6": 0.33, "Si10": 2.36}, "work_function_eV": {"the_layer_alone": 5.78, "with_it": 4.78}, "wavenumbers_cm-1": "25 43 66 77 102 133 192 204 289 305 341 370 475 645 669 693 773 863 994 1045 1073 1127 1159 1284 1401 1418 1425 1433 1448 1473 2055 2176 2235 2925 2928 2987 3008 3028 3042", "to_the_nearest_spectators_Å": ["H11–O(l) 2.11", "H8–O(l) 2.38", "H11–O(l) 2.49"], "structure_Å": "C1 0.00 0.00 3.96; H2 -0.44 -0.95 3.62; H3 0.95 0.15 3.41; H4 0.23 -0.07 5.03; N5 -0.92 1.11 3.73; C6 -0.39 2.43 4.07; H7 -0.16 2.46 5.15; H8 0.53 2.64 3.51; H9 -1.13 3.21 3.84; Si10 -2.42 0.91 2.97; H11 -3.75 1.08 1.15; H12 -2.97 -0.44 3.23; H13 -3.25 2.11 3.19; Si(s) -2.59 0.55 0.35; O(l) -5.36 2.42 1.39; O(l) 1.61 1.73 1.60; O(l) -5.22 -0.92 1.42"}}, "notes": ["In RPBE the reactant lies above the free molecule at this structure, so barriers and rates from that state mean little there."], "doubts": ["The barrier to getting through the layer from the gas has no estimate here, and may be what limits this step.", "Some of these results are doubtful; see the notes after them."], "notes_on_the_results": {"doubts": ["SiH3N(CH3)2*, with the layer, moves an atom of the slab by about 1.57 Å, so it doesn't simply lie on the face as that was cut.", "In rev-vdW-DF2 1 of 5 starts of SiH3N(CH3)2* didn't stay as they were. The lowest of those moved an atom of the surface by 2.5 Å, 0.54 eV above the given state.", "H*, with the layer, moves an atom of the slab by about 1.58 Å, so it doesn't simply lie on the face as that was cut.", "On a rigid slab the saddle has no imaginary mode, so its lowest one is left out of the rates.", "The top, with the layer, moves an atom of the slab by about 1.58 Å, so it doesn't simply lie on the face as that was cut.", "The top is taken against the reactant's rearranged layer too.", "The layer itself may not last. In rev-vdW-DF2 a structure of it in which one of the slab's atoms left its site lay 1.03 eV lower, and was set aside."]}, "run_times": ["a search for a fragment's layers with the learned potential PET-MAD (140 atoms): 8,206 s on 16 vCPUs (AMD EPYC).", "anneals by molecular dynamics, and relaxations with a learned potential, and not DFT (108 atoms): 87 s on one shared H100.", "relaxations with a learned potential, and not DFT (108 atoms): 2 s on one shared H100.", "rev-vdW-DF2 relaxation of a slab in our DFT code, 5 runs (108 atoms): 245 to 868 s each on 16 vCPUs (AMD EPYC, Intel Xeon).", "rev-vdW-DF2 single point on a slab in our DFT code, with a search for lower electronic states, 6 runs (108 to 121 atoms): 23 to 456 s each on 16 vCPUs (AMD EPYC, Intel Xeon).", "a search for a fragment's poses with the learned potential PET-MAD (97 atoms): 691 s on 16 vCPUs (Intel Xeon).", "a search for a step's saddles with the learned potential PET-MAD, 3 runs (97 to 121 atoms): 1,569 to 5,376 s each on 16 vCPUs (AMD EPYC, Intel Xeon).", "a search for a fragment's poses among spectators with the learned potential PET-MAD (121 atoms): 1,670 s on 16 vCPUs (Intel Xeon).", "rev-vdW-DF2 search for a saddle and its ends in our DFT code, with the learned potential PET-MAD choosing the steps, 3 runs (121 atoms): 1,068 to 2,043 s each on 16 vCPUs (Intel Xeon).", "r²SCAN+rVV10 single point on a slab in our DFT code, with a search for lower electronic states, 3 runs (108 to 121 atoms): 158 to 509 s each on 16 vCPUs (Intel Xeon).", "optB88-vdW single point on a slab in our DFT code, with a search for lower electronic states, 3 runs (108 to 121 atoms): 69 to 187 s each on 16 vCPUs (Intel Xeon).", "RPBE single point on a slab in our DFT code, with a search for lower electronic states, 3 runs (108 to 121 atoms): 48 to 84 s each on 16 vCPUs (AMD EPYC, Intel Xeon).", "rev-vdW-DF2 force constants of an adsorbate by finite differences in our DFT code, 3 runs (121 atoms): 490 to 654 s each on 16 vCPUs (Intel Xeon)."]}